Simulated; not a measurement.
{"formula": "Dy2GeO5", "space_group": "C2/c", "property": "Bader charges", "method": {"name": "r²SCAN, with Bader's analysis of the density", "program": "our DFT code", "known_error": "In our tests on ten compounds of lanthanides with 4f in the core, our DFT code's charge on the lanthanide was 0.03 to 0.08 e higher than VASP's, and no other element's differed by more."}, "notes": ["A Bader charge is not an oxidation state: in a salt it's usually smaller, and in an alloy it also counts how the atoms share the space.", "Our own script averages the atoms' charges, and gives any maximum of the density on a bond between two like atoms of a non-metal or metalloid to those atoms.", "The remaining notes are on the crystal's structure and ground state.", "Dy is calculated as trivalent, with its 4f electrons held in the core, so their moment and levels are left out. Its PAW file is pslibrary's, regenerated with an added f projector that was set by agreement with VASP.", "The gap in r²SCAN is usually too narrow, but the 4f levels that are left out, above all Pr's and Tb's, can really lie inside a wide gap, and make the real one narrower still."], "structure": {"cell": {"a": 14.886, "b": 6.802, "c": 10.418, "beta": 121.99}, "sites": [["Dy", "8f", 0.0347, 0.2422, 0.4628], ["Dy", "8f", 0.1367, 0.1324, 0.8354], ["Ge", "8f", 0.1848, 0.405, 0.3101], ["O", "8f", 0.0177, 0.0983, 0.8987], ["O", "8f", 0.0831, 0.5015, 0.1376], ["O", "8f", 0.1155, 0.2001, 0.32], ["O", "8f", 0.1965, 0.1537, 0.6742], ["O", "8f", 0.2042, 0.4292, 0.9505]], "relaxed_in": "r²SCAN", "starting_structure": "a calculated one from the Materials Project"}, "values": {"mean_charges_e": {"Dy": 2.23, "Ge": 2.44, "O": -1.38}, "mean_basin_volumes_Å3": {"Dy": 13.8, "Ge": 7.9, "O": 15.3}}, "ground_state": {"method": "r²SCAN", "program": "our DFT code", "energy_above_hull_meV_per_atom": 2, "magnetic_order_without_4f_moments": "none"}, "run_times": {"this_property": ["Our DFT code, r²SCAN single point with Bader charges (32 atoms, 100 k-points): 14 s on 16 vCPUs (AMD EPYC)."]}}